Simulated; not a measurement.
{"formula": "Ba5Sr5In2", "space_group": "C2/m", "property": "orbital make-up of the electronic states", "method": {"name": "r²SCAN, with Löwdin's projections of the states", "program": "our DFT code", "known_error": "In our tests on 61 crystals, our DFT code and VASP agreed within 0.05 eV on a centre and 1 point on a share nine times in ten, but another choice of orbitals often changes a share by 10 to 60% of itself, and typically moves a centre by 0.1 eV, or by 0.3 for an early metal's d and 0.7 for a metal's p."}, "notes": ["Our DFT code projects the states on free atoms' orbitals, made orthogonal by Löwdin's method, and our own script averages over energy, so counts and shares are approximate.", "A shell's centre is the mean energy of the middle 80% of its filled states, over all its element's atoms, and its marks are the means around their 10% and 90% points. Its count includes its share of the bonds, so a formally empty shell has one too.", "Energies are from the Fermi level, and states are counted down to −17 eV. A shell may have gaps between its marks, so its centre is a mean and needn't be a level. Weight in a distant band can pull a mark far out, and the centre too.", "Densities of states are of both spins, and are converged to about 5%, except beside narrow peaks and in dips. Those at the Fermi level are averaged over about 0.1 eV, so beside a steep edge they take in its tail.", "The rest of the states lies in shells that aren't named, such as most elements' outer s, or in no orbital, as between the atoms. Most metals' empty p shells aren't projected on, so their neighbours' counts and shares take in part of that weight.", "The empty d shells of Ba and Sr are projected on for the shares, and not for the counts.", "The d shells of Ba and Sr are wide enough to take in part of the neighbours' states, so their weight at the Fermi level can be too high.", "These states are calculated without spin–orbit coupling, which would split Ba 5p and In 5p."], "caution": "The crystal's structure or ground state is in some doubt; see the notes after the results.", "structure": {"cell": {"a": 19.034, "b": 5.951, "c": 12.556, "beta": 120.37}, "sites": [["Ba", "2a", 0, 0, 0], ["Ba", "4i", 0.1166, 0, 0.8093], ["Ba", "4i", 0.1694, 0, 0.5071], ["Sr", "2d", 0, 0.5, 0.5], ["Sr", "4i", 0.2403, 0, 0.17], ["Sr", "4i", 0.4267, 0, 0.7877], ["In", "4i", 0.3603, 0, 1.0019]], "relaxed_in": "r²SCAN", "starting_structure": "a calculated one from the Alexandria database"}, "values": {"filled_shells": {"Ba 5p": {"electrons_per_atom": 6.0, "centre_eV": -14.62, "lower_mark_eV": -14.9, "upper_mark_eV": -14.3}, "In 5s": {"electrons_per_atom": 1.7, "centre_eV": -4.93, "lower_mark_eV": -5.3, "upper_mark_eV": -3.1}, "In 5p": {"electrons_per_atom": 3.6, "centre_eV": -0.8, "lower_mark_eV": -1.8, "upper_mark_eV": -0.2}}, "states_at_the_fermi_level_per_eV_per_atom": 0.9, "mean_states_per_eV_per_atom_in_ranges_from_the_fermi_level": {"−1.5 to 0 eV": 0.9, "−0.3 to 0 eV": 1.13, "0 to 0.3 eV": 0.87, "0 to 1.5 eV": 1.37}, "shares_at_the_fermi_level_percent": {"Ba 5d": 39, "Sr 4d": 29, "In 5p": 18, "the rest": 14}, "states_at_the_fermi_level_per_eV_per_atom_of_its_element": {"Ba 5d": 0.83, "Sr 4d": 0.62, "In 5s": 0.018, "In 5p": 0.99}}, "ground_state": {"method": "r²SCAN", "program": "our DFT code", "energy_above_hull_meV_per_atom": 72, "magnetic_order": "ferrimagnetic"}, "notes_on_the_results": {"notes": ["Within 1.5 eV of the Fermi level the density of states, per eV and atom and averaged over about 0.1 eV, is highest (1.75) at +1.25 eV. Within 1.5 eV of the Fermi level it is lowest (0.51) at −1.35 eV.", "The remaining notes are on the crystal's structure and ground state.", "DFT often gives a metal weak moments that the real one lacks, so this one's may not be real."]}, "run_times": {"this_property": ["Our DFT code, r²SCAN single point with density of states, 2 runs (12 atoms, 7×7×7 k-mesh, 12×12×12 k-mesh for the density of states, spin-polarised): 16 min each on 16 vCPUs (AMD EPYC).", "Our DFT code, r²SCAN single point with density of states, 2 runs (12 atoms, 7×7×7 k-mesh, 12×12×12 k-mesh for the density of states, spin-polarised): 12 to 14 min each on 32 vCPUs (AMD EPYC).", "Our DFT code, r²SCAN single point with density of states, with its SCF unconverged, 2 runs (12 atoms, 7×7×7 k-mesh, 12×12×12 k-mesh for the density of states, spin-polarised): 12 to 14 min each on 16 vCPUs (AMD EPYC).", "Together these used 29 vCPU-hours.", "Of these, the runs added for the analysis of the shells (methods run: r²SCAN) used 15 vCPU-hours.", "Of these, the runs added for the analysis of the Fermi level (methods run: r²SCAN) used 14 vCPU-hours.", "A calculation may also rest on runs that weren't added for it."]}}